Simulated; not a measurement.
{"formula": "CsNaHg2F8", "space_group": "P-1", "property": "Bader charges", "method": {"name": "r²SCAN, with Bader's analysis of the density", "program": "our DFT code", "known_error": "In our tests on over 100 crystals, our DFT code's and VASP's mean charges of an element differed by 0.01 e in the median, and by about 0.3 e at most, in perchlorates, where our DFT code's match a calculation with all the electrons."}, "notes": ["A Bader charge is not an oxidation state: in a salt it's usually smaller, and in an alloy it also counts how the atoms share the space.", "Our own script averages the atoms' charges, and gives any maximum of the density on a bond between two like atoms of a non-metal or metalloid to those atoms.", "The values leave out spin–orbit coupling.", "The remaining notes are on the crystal's structure and ground state.", "r²SCAN can choose the wrong magnetic order, or give one to a crystal that really has none."], "structure": {"cell": {"a": 3.959, "b": 5.479, "c": 9.863, "alpha": 93.96, "beta": 88.46, "gamma": 96.65}, "sites": [["Cs", "1a", 0, 0, 0], ["Na", "1b", 0, 0, 0.5], ["Hg", "2i", 0.5073, 0.5187, 0.3049], ["F", "2i", 0.0663, 0.284, 0.3248], ["F", "2i", 0.0628, 0.2371, 0.7263], ["F", "2i", 0.4484, 0.7414, 0.4797], ["F", "2i", 0.4391, 0.6487, 0.8843]], "relaxed_in": "r²SCAN", "starting_structure": "a calculated one from the Alexandria database"}, "values": {"mean_charges_e": {"Cs": 0.95, "Na": 0.92, "Hg": 1.59, "F": -0.63}, "mean_basin_volumes_Å3": {"Cs": 35.9, "Na": 8.4, "Hg": 17.4, "F": 15.7}}, "ground_state": {"method": "r²SCAN", "program": "our DFT code", "energy_above_hull_meV_per_atom": 36, "magnetic_order": "antiferromagnetic"}, "notes_on_the_results": {"notes": ["The basins leave out 3% of the cell, where the density is under 0.001 electrons per bohr³.", "The remaining notes are on the crystal's structure and ground state.", "At its size, the gap in r²SCAN is typically 20 to 40% too narrow, by our tests, and can be under half the real one."]}, "run_times": {"this_property": ["Our DFT code, r²SCAN single point with Bader charges (12 atoms, 192 k-points, spin-polarised): 53 s on 16 vCPUs (Intel Xeon)."]}}